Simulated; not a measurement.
{"formula": "Sc2HfFe", "space_group": "Pnma", "property": "a calculation that gave no result", "of": {"calculation": "magnetocrystalline anisotropy", "settings": {"functional": "r2SCAN", "self-consistent": false}}, "method": {"name": "magnetocrystalline anisotropy, for the crystal as relaxed in r²SCAN", "program": "dft"}, "notes": ["The remaining notes are on the crystal's structure and ground state.", "r²SCAN puts the magnetic metals Cr, Fe and Co too low in energy beside many of their compounds, so one that has been made can seem unstable, most of all where that element is among its competing phases.", "r²SCAN can give a metal moments that are too large, or that the real one lacks, and can choose the wrong order."], "structure": {"cell": {"a": 6.534, "b": 8.432, "c": 5.866}, "sites": [["Sc", "8d", 0.1813, 0.0589, 0.176], ["Hf", "4c", 0.0408, 0.25, 0.6151], ["Fe", "4c", 0.3924, 0.25, 0.4764]], "relaxed_in": "r²SCAN", "starting_structure": "a guess, made by putting other elements into a known structure and scaling its cell"}, "ground_state": {"method": "r²SCAN", "program": "dft", "energy_above_hull_meV_per_atom": 162, "magnetic_order": "antiferromagnetic"}, "notes_on_the_results": {"notes": ["The anisotropy is not settled, since the spins' response to spin–orbit coupling comes out unstable. An unstable response may be the method's fault, or the calculated collinear order may be no minimum."]}, "run_times": {"this_calculation": ["r²SCAN single point with force-theorem magnetic anisotropy, stopped by an error, 3 runs (16 atoms, 180 k-points, spin-polarised): 4.6 to 20 min each on 16 vCPUs (Intel Xeon), summing to 32 min."]}}